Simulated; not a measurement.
{"formula": "Mo3Te2Se2S2", "space_group": "P3m1", "property": "relaxed structure and formation energy", "method": {"name": "r²SCAN+rVV10", "program": "dft", "known_error": "On layered crystals in our tests, it missed measured formation enthalpies by 0.08 eV per atom and volumes by 1.9% on average. Its competing phases and elements may have used any of our builds. Put on one zero, their energies agreed within 0.13 meV per atom in nine of ten, but about one magnetic run in fifty ended in another state."}, "notes": ["A learned potential took the relaxation's first steps, and DFT finished it. No distortion of lower symmetry was looked for, except any that an order of spins or orbitals brings, so the crystal may be unstable against one.", "The values with spin–orbit coupling rest on a further run, with no atom moved. All the others leave it out.", "The hull is built from a list of measured and predicted phases of these elements, in the same method. Most of those were relaxed by a learned potential and then loosely by DFT, which in a few left the potential's cell as it was.", "In our tests the cohesive energies of 22 transition metals missed by 0.4 eV per atom on average, and a compound carries its elements' errors in proportion.", "A label such as Mo1 counts that element's sites, in the structure's order."], "caution": "Some of these results are doubtful; see the notes after them.", "values": {"formation_energy_eV_per_atom": -0.618, "energy_above_hull_meV_per_atom": 67, "cohesive_energy_eV_per_atom": 4.46, "band_gap_eV": 0.0, "states_at_fermi_level_per_eV_per_atom": 0.07, "unenhanced_sommerfeld_coefficient_mJ_per_K2_per_mol_of_atoms": 0.17, "density_g_per_cm3": 6.45, "volume_Å3_per_atom": 21.89, "magnetic_order": "none", "formation_energy_with_spin_orbit_eV_per_atom": -0.613, "band_gap_with_spin_orbit_eV": 0.0, "states_at_fermi_level_with_spin_orbit_per_eV_per_atom": 0.08, "dimensions_of_bonding": 2, "is_polar": true, "nearest_neighbours_Å": {"Mo–S": 2.44, "Mo–Se": 2.53, "Mo–Te": 2.69}, "neighbours": {"Mo1": "6 Te at 2.69 Å and 6 Mo at 3.33 Å [MoTe₆ trigonal prism]", "Mo2": "6 Se at 2.53 Å and 6 Mo at 3.33 Å [MoSe₆ trigonal prism]", "Mo3": "6 S at 2.44 Å and 6 Mo at 3.33 Å [MoS₆ trigonal prism]", "Te1 and Te2": "3 Mo at 2.69 Å", "Se1 and Se2": "3 Mo at 2.53 Å", "S1 and S2": "3 Mo at 2.44 Å"}, "lowest_mixture_of_other_formulas": [{"formula": "Mo3Se4S2", "space_group": "Cmcm", "share_of_atoms": 0.5, "formation_energy_eV_per_atom": -0.834, "structure_is_from": "our own calculations"}, {"formula": "MoTe2", "space_group": "P6_3/mmc", "share_of_atoms": 0.333, "formation_energy_eV_per_atom": -0.306, "structure_is_from": "the Materials Project"}, {"formula": "MoS2", "space_group": "P6_3/mmc", "share_of_atoms": 0.167, "formation_energy_eV_per_atom": -0.991, "structure_is_from": "the Materials Project"}], "energy_above_that_mixture_meV_per_atom": 67}, "structure": {"cell": {"a": 3.329, "c": 20.526}, "sites": [["Mo", "1a", 0, 0, 0], ["Mo", "1a", 0, 0, 0.3675], ["Mo", "1b", "1/3", "2/3", 0.6747], ["Te", "1b", "1/3", "2/3", 0.0916], ["Te", "1b", "1/3", "2/3", 0.9083], ["Se", "1b", "1/3", "2/3", 0.2872], ["Se", "1b", "1/3", "2/3", 0.4479], ["S", "1a", 0, 0, 0.6012], ["S", "1a", 0, 0, 0.7482]], "relaxed_in": "r²SCAN+rVV10", "before_relaxation": {"source": "a calculated one from the Alexandria database", "space_group": "P3m1", "cell": {"a": 3.348, "c": 22.46}, "sites": [["Mo", "1a", 0, 0, 0], ["Mo", "1a", 0, 0, 0.3639], ["Mo", "1b", "1/3", "2/3", 0.6745], ["Te", "1b", "1/3", "2/3", 0.0845], ["Te", "1b", "1/3", "2/3", 0.9155], ["Se", "1b", "1/3", "2/3", 0.2898], ["Se", "1b", "1/3", "2/3", 0.4381], ["S", "1a", 0, 0, 0.607], ["S", "1a", 0, 0, 0.7419]]}}, "notes_on_the_results": {"notes": ["The states at the Fermi level are averaged over about 0.1 eV. Its bands overlap so little that this average may be what gives it most of them, so they and the Sommerfeld coefficient are only rough.", "Through its 6 Te, Mo1 shares edges with 6 Mo. Through its 6 Se, Mo2 shares edges with 6 Mo. Through its 6 S, Mo3 shares edges with 6 Mo.", "The strongest bonds, judged by their lengths, form layers, and the shortest contact between those is Se–S at 3.69 Å.", "The formation energy is relative to bcc Mo, trigonal Te, trigonal Se and orthorhombic S₈.", "Another structure of this formula, one from the Materials Project in space group P3m1 too but with its atoms arranged differently, lies 17 meV per atom above the crystal.", "No lower state came from starting with parallel spins.", "It has no gap, as the valence and conduction bands overlap, by at least 0.03 eV.", "With spin–orbit coupling it has no gap, as the valence and conduction bands overlap by at least 0.03 eV. Without it there is none, as they overlap by at least 0.03 eV. The two overlaps come from different k-points, so a change in them needn't all be the coupling's.", "Its bands, in r²SCAN+rVV10, touch or overlap only slightly, and that functional can close a real gap."]}, "run_times": {"relaxation_and_ground_state": ["The learned potential PET-MAD, first guess at the structure, which DFT may not use (9 atoms): 11 s on 4 vCPUs (AMD EPYC).", "r²SCAN+rVV10 single point, 4 runs (9 atoms): from 16 s (225 k-points, light settings) to 34 s (225 k-points, spin-polarised, light settings) on 4 vCPUs (AMD EPYC), summing to 93 s.", "r²SCAN+rVV10 relaxation, 3 runs (9 atoms): from 14 s (450 k-points, 2 steps) to 20 s (144 k-points, 7 steps) on 16 vCPUs (AMD EPYC), summing to 50 s.", "r²SCAN+rVV10 single point with band energies, 3 runs (9 atoms, 288 k-points): from 16 s (bands at 54 k-points) to 30 s (bands at 481 k-points) on 16 vCPUs (AMD EPYC), summing to 63 s.", "r²SCAN+rVV10 single point with band energies (9 atoms, 288 k-points, bands at 11 k-points): 26 s on 4 vCPUs (AMD EPYC).", "r²SCAN+rVV10 single point with density of states (9 atoms, 144 k-points, 1,152-point k-mesh for the density of states): 12 s on 16 vCPUs (AMD EPYC).", "r²SCAN+rVV10+SOC single point with density of states (9 atoms, 144 k-points, 1,152-point k-mesh for the density of states): 38 s on 16 vCPUs (AMD EPYC).", "r²SCAN+rVV10+SOC single point with band energies (9 atoms, 144 k-points, bands at 11 k-points): 17 s on 16 vCPUs (AMD EPYC).", "Together these used 57 vCPU-minutes."]}}